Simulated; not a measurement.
{"formula": "Zr4SnC2Te", "space_group": "P-6m2", "property": "optical response and colour of a metal", "method": {"name": "r²SCAN", "program": "dft", "known_error": "In our tests on 21 metals, its reflectance near 633 nm missed the measured one by 4 percentage points in the median, but by 19 to 28 in copper, TiN and AuAl₂, and in an earlier test by 38 in VN."}, "notes": ["The spectrum is that of independent particles, without local fields or spin–orbit coupling. The free electrons' damping isn't calculated, but taken as 0.1 eV. The transitions between bands are smeared by 0.1 eV, and their lifetimes, which would smooth peaks and dips, are left out.", "A reflectance is a flat surface's at normal incidence, and the colour is that of its mirror reflection in daylight. They and ε are means over polarisations. The film is free-standing and has that mean ε, and the sunlight is AM1.5G. The sphere is far smaller than the wavelength, and a value for a range is a mean over photon energy.", "The lowest plasmon is taken as the first energy at which ε₁ rises through zero with an ε₂ under 2, or under 5 if that zero is sharp. The strongest peak of energy loss can lie far higher. Over 8 eV ε₁ often grazes zero, so the plasmon can be many eV wide, and another zero could have counted. Its energy hasn't been tested against measurement."], "structure": {"cell": {"a": 3.472, "c": 13.943}, "sites": [["Zr", "2g", 0, 0, 0.3448], ["Zr", "2h", "1/3", "2/3", 0.1713], ["Sn", "1a", 0, 0, 0], ["C", "2i", "2/3", "1/3", 0.2573], ["Te", "1d", "1/3", "2/3", 0.5]], "relaxed_in": "r²SCAN", "starting_structure": "a calculated one from the Open Quantum Materials Database"}, "values": {"unscreened_plasma_energy_of_free_electrons_eV": 4.02, "least_unscreened_plasma_energy_over_polarisations_eV": 2.07, "polarisation_of_plasmon_and_onset": "across c", "lowest_plasmon_eV": 18.24, "interband_onset_eV": null, "reflectance_percent": {"450 nm": 42, "550 nm": 47, "633 nm": 47, "650 nm": 48}, "permittivity_at_633_nm": {"ε1": 2.8, "ε2": 13}, "interband_ε2": {"0.5 eV": 33, "0.75 eV": 42, "1 eV": 32, "1.25 eV": 23, "1.5 eV": 20, "2 eV": 13, "3 eV": 12, "5 eV": 11}, "colour_CIELAB": {"L*": 74, "a*": -1, "b*": 4, "C*": 4}, "sunlight_absorbed_by_an_opaque_piece_percent": 47, "daylight_through_a_10_nm_film_percent": 31, "width_of_hyperbolic_range_eV": 0.0, "absorption_of_a_small_sphere_in_water_um2_per_um3": {"400 to 700 nm": 17, "700 to 1350 nm": 6.2}, "mean_interband_ε2_from_800_to_2500_nm": 30}, "ground_state": {"method": "r²SCAN", "program": "dft", "energy_above_hull_meV_per_atom": 31, "magnetic_order": "none"}, "notes_on_the_results": {"notes": ["The free electrons' plasma energy is 4.02 eV (4.7 across c and 2.1 along c). The plasmon is given for light polarised across c, where the crystal conducts best. That polarisation's ε₁ first rises through zero at 2.06 eV, but with an ε₂ of 13 that is too damped to count as a plasmon. The lowest zero that is sharp, or has little loss, is the plasmon at 18.24 eV.", "Up to 8 eV, the mean ε₂ of the transitions between bands has a local peak of 14 at 4.2 eV. For light polarised across c, the ε₂ of the transitions between bands is already over 1 at 0.3 eV, the lowest energy that is looked at, so no onset is given. A clear window, in which it stays under 1 just above the plasmon, is looked for only where the plasmon lies under 5 eV.", "At 633 nm, by axis, ε is −1.7 + 13i across c and 12 + 15i along c. Depending on the polarisation, it reflects 49% across c and 43% along c, a contrast of 6 points.", "The absorption of a small sphere of it in water has no strong, clear peak between 0.5 and 5 eV, but rises to 45 μm² per μm³ by 5 eV. The sphere's plasmon needs ε₁ near −3.5 and a small ε₂.", "From 0.3 eV, the lowest energy that is looked at, to 2.06 eV, ε₁ is negative for one polarisation and positive for another, and that is the widest of several such stretches. But to count as hyperbolic it has to be larger in size than ε₂ in both, and no such range is 0.05 eV wide. Within that stretch it comes nearest at 1.68 eV, where ε is −6.5 + 18i across c and 7.7 + 14i along c."]}, "run_times": {"this_property": ["r²SCAN single point with independent-particle optics (8 atoms, 588 k-points, 108 bands, k·p interpolation between the k-points): 78 s on 4 vCPUs (AMD EPYC)."]}}